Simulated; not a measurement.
{"formula": "Pd5SnSe", "space_group": "P4/mmm", "property": "optical response and colour of a metal", "method": {"name": "r²SCAN", "program": "dft", "known_error": "In our tests on 21 metals, its reflectance near 633 nm missed the measured one by 4 percentage points in the median, but by 19 to 28 in copper, TiN and AuAl₂, and in an earlier test by 38 in VN."}, "notes": ["The spectrum is that of independent particles, without local fields or spin–orbit coupling. The free electrons' damping isn't calculated, but taken as 0.1 eV. The transitions between bands are smeared by 0.1 eV, and their lifetimes, which would smooth peaks and dips, are left out.", "A reflectance is a flat surface's at normal incidence, and the colour is that of its mirror reflection in daylight. They and ε are means over polarisations. The film is free-standing and has that mean ε, and the sunlight is AM1.5G. The sphere is far smaller than the wavelength, and a value for a range is a mean over photon energy.", "The lowest plasmon is taken as the first energy at which ε₁ rises through zero with an ε₂ under 2, or under 5 if that zero is sharp."], "values": {"unscreened_plasma_energy_of_free_electrons_eV": 4.36, "least_unscreened_plasma_energy_over_polarisations_eV": 4.21, "polarisation_of_plasmon_and_onset": "none, as they are those of the mean ε", "lowest_plasmon_eV": null, "interband_onset_eV": null, "reflectance_percent": {"450 nm": 55, "550 nm": 56, "633 nm": 61, "650 nm": 61}, "permittivity_at_633_nm": {"ε1": -7.2, "ε2": 19}, "interband_ε2": {"0.5 eV": 38, "0.75 eV": 26, "1 eV": 34, "1.25 eV": 27, "1.5 eV": 30, "2 eV": 18, "3 eV": 8.8, "5 eV": 6.2}, "plasmonic_quality_−ε1/ε2_at_633_nm": 0.38, "colour_CIELAB": {"L*": 80, "a*": 2, "b*": 2, "C*": 3}, "sunlight_absorbed_by_an_opaque_piece_percent": 40, "daylight_through_a_10_nm_film_percent": 27, "width_of_hyperbolic_range_eV": 0.0, "absorption_of_a_small_sphere_in_water_um2_per_um3": {"400 to 700 nm": 20, "700 to 1350 nm": 5.0}, "mean_interband_ε2_from_800_to_2500_nm": 30}, "structure": {"cell": {"a": 4.091, "c": 6.983}, "sites": [["Pd", "1a", 0, 0, 0], ["Pd", "4i", 0, 0.5, 0.275], ["Sn", "1c", 0.5, 0.5, 0], ["Se", "1b", 0, 0, 0.5]], "relaxed_in": "r²SCAN", "starting_structure": "a calculated one from the Alexandria database"}, "ground_state": {"method": "r²SCAN", "program": "dft", "energy_above_hull_meV_per_atom": 43, "magnetic_order": "none"}, "notes_on_the_results": {"notes": ["The free electrons' plasma energy is 4.36 eV (4.2 across c and 4.7 along c). The mean ε₁ first rises through zero at 1.21 eV, but with an ε₂ of 27 that is too damped to count as a plasmon. The mean ε has no plasmon up to 24 eV.", "The mean ε₂ of the transitions between bands is already over 1 at 0.3 eV, the lowest energy that is looked at, so no onset is given.", "At 633 nm, depending on the polarisation, it reflects 58% across c and 66% along c, a contrast of 9 points by the unrounded values.", "The absorption of a small sphere of it in water has no strong, clear peak between 0.5 and 5 eV, but rises to 56 μm² per μm³ by 5 eV. The sphere's plasmon needs ε₁ near −3.5 and a small ε₂.", "From 5.41 eV to 6.76 eV, ε₁ is negative for one polarisation and positive for another, and that is the widest of several such stretches. But to count as hyperbolic it has to be larger in size than ε₂ in both, and no such range is 0.05 eV wide. Within that stretch it comes nearest at 6.04 eV, where ε is 0.92 + 5.6i across c and −0.38 + 5.6i along c."]}, "run_times": {"this_property": ["r²SCAN single point with independent-particle optics (7 atoms, 512 k-points, 124 bands, k·p interpolation between the k-points): 85 s on 4 vCPUs (AMD EPYC)."]}}